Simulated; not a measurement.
{"step": "Si3H8* → SiH3SiHSiH3* + H*", "face": "C49-TiSi₂(021)", "about": "Part of a network of reactions for the thermal atomic layer deposition of TiSi2 on itself. The slab was cut from the crystal at rev-vdW-DF2's lattice (a = 3.537, b = 13.585, c = 3.572 Å), and is 8.6 Å thick, with its lowest 56% of atoms held and Si outermost. In rev-vdW-DF2 it had the lowest surface energy, by only 0.1%, of 34 endings of 9 low-index faces that aren't polar, each in its smallest cell, at chemical potentials midway between those of the film's equilibria with its two neighbouring solids. In rev-vdW-DF2's tests of this slab with Cl, CO and an adatom, a finer k-mesh than the energies' moved an energy of adsorption by up to 0.010 eV (0.7%), a wider cell (where the site was the same) by 0.01 eV (0.8%), and more held layers by 0.04 eV (3.3%), where the percentages are of those energies' mean size. By rev-vdW-DF2's static energies this ending would take up more Si even at the film's Si-poor limit, so a lone fragment here binds to a face that would probably be partly covered. The solid TiSi2 of a cycle's reactions is the usual form, against which this one's static energy is -0.015 eV an atom in rev-vdW-DF2. The film is taken to be this form of the crystal, though it may grow in another, or be amorphous.", "method": "Plane-wave PAW DFT in our DFT code. rev-vdW-DF2 made the structures and vibrations, from starts that learned potentials proposed, and r²SCAN+rVV10, optB88-vdW and RPBE are single points on those structures. optB88-vdW is close kin to rev-vdW-DF2, so their agreement shows little, and RPBE has no dispersion, so it binds large fragments too weakly. A star marks what is adsorbed. Each fragment is alone in its cell on a clean face, where a film that grows is crowded and rough. Energies are electronic, with no zero-point energy unless they say so. The slab is Ti30Si60, with its lowest 50 atoms held, in a cell of 1.36 nm² by 27.5 Å, with a dipole correction. Its k-mesh is 2×2 shifted for structures and 3×3 for energies, which are extrapolated from a Gaussian smearing of 0.2 eV. Each energy had a search for lower electronic states. rev-vdW-DF2's also tested for a magnet, and the other methods have spin only where it found one. Wavenumbers are with the slab held still, so by the reduced mass the stretch of a bond to one of its atoms is too low, by up to about half where that atom is much the lighter. Reactants and products are each at their lowest found, and apart, from runs that aren't among those timed here. For a metal complex that any cycle doses, a whole silane, H2, O2, O3 and N2O, that is only among the forms in which it lands from the gas. Free molecules and solids were relaxed in rev-vdW-DF2 too, in cells and meshes of their own, and each method has one cutoff for them and the slab. Atoms count as bonded within 1.22 times the sum of their covalent radii plus 0.1 Å, and hollows of different stacking aren't told apart.", "search": "The learned potential PET-MAD began 18 scans and 40 guesses with the bonds half made, and refined the lowest, which it also tried at 24 other places. Another learned potential climbed from 32 copies of the lowest tops. DFT tried 4 of the lowest paths, and a lower one may exist. Moves between sites and conformers are taken to be faster than the step. One calculator jumped between all these structures, which is the likely cause of any warning on its trajectory's energy.", "known_errors": ["Against 15 barriers of small molecules on Ru, Rh, Ir and NiAl, derived from measurements (three are those of functionals that match molecular beams, one of them RPBE), the mean absolute error was 0.41 eV (46% of the mean size) in rev-vdW-DF2, 0.50 (55%) in r²SCAN+rVV10, 0.35 (39%) in optB88-vdW and 0.16 (18%) in RPBE. On average rev-vdW-DF2 put the 7 from the gas 0.56 eV (77%) too low, the 5 splittings on the surface 0.29 eV (31%) too low and the 3 recombinations 0.28 eV (22%) too high. In rev-vdW-DF2, 29 differences between them of over 0.2 eV (0.87 on average) were 58% off, and 86% had the right sign. So rev-vdW-DF2 missed our pass mark (0.2 eV and 25%, with differences under 50% off and 85% right in sign). RPBE met it. Trends between faces are barely tested. No measured case had a halogen, a precursor or a large ligand, or was on Mo or a silicide.", "A random 162 steps were searched again on PET-MAD alone, about three times as hard and from another seed. In rev-vdW-DF2 its top was over 0.1 eV lower (about 14% of a typical barrier) in 24, and that much higher in 11. Only 10 of the lower ones were converged saddles that lead to the products, and those were at most 0.5 eV lower.", "As a test of the program alone, VASP made r²SCAN+rVV10 single points on the same structures for 1099 steps of smaller fragments without spin. Its barriers differed from our DFT code's by a mean 0.004 eV (0.6% of their mean size), and by at most 0.03."], "outcome": "The top is a saddle that was converged on DFT's forces, with a negative curvature along its mode. DFT relaxations from its two sides gave the structures before and after it. Those could stop at 0.05 eV/Å, so either may be a shelf and no true minimum.", "top_above_the_reactants_eV": {"rev-vdW-DF2": 0.01, "r²SCAN+rVV10": -0.01, "optB88-vdW": 0.01, "RPBE": 0.02, "range": "0.03 eV, of values near zero (0.02 eV without RPBE)"}, "top_above_the_free_molecule_eV": {"rev-vdW-DF2": -1.01, "r²SCAN+rVV10": -1.11, "optB88-vdW": -0.82, "RPBE": 0.29, "range": "1.40 eV, 173% of their mean size (0.29 eV without RPBE)", "signs": "differ, but only by RPBE's"}, "rates": {"about": "By transition-state theory, at kT/h over the highest in free energy of the top and the two sides, with no tunnelling, diffusion or count of equivalent paths. Where two fragments meet, a constant is per site, and is to be multiplied by both coverages. The adsorbate's atoms vibrate harmonically on a rigid slab, with imaginary modes and those under 50 cm⁻¹ raised to that, which understates the entropy of what is loosely bound.", "°C": [200, 300, 400], "forward": {"rev-vdW-DF2_zero_point_change_to_the_top_eV": -0.01, "rev-vdW-DF2_prefactor_over_the_top_at_300_°C_per_s": "1.6e+12", "log10_rate_constant_per_s": {"rev-vdW-DF2": [12.2, 12.2, 12.2], "r²SCAN+rVV10": [12.4, 12.4, 12.3], "optB88-vdW": [12.2, 12.2, 12.2], "RPBE": [12.0, 12.1, 12.1], "range": [0.4, 0.3, 0.2], "range_without_RPBE": [0.2, 0.2, 0.1]}}, "backward": {"rev-vdW-DF2_zero_point_change_to_the_top_eV": -0.02, "rev-vdW-DF2_prefactor_over_the_top_at_300_°C_per_s": "1.3e+12", "log10_rate_constant_per_s": {"rev-vdW-DF2": [3.6, 5.1, 6.2], "r²SCAN+rVV10": [3.4, 4.9, 6.0], "optB88-vdW": [3.2, 4.8, 5.9], "RPBE": [2.6, 4.3, 5.4], "range": [1.0, 0.8, 0.8], "range_without_RPBE": [0.4, 0.3, 0.3]}}, "from_the_gas": {"about": "Of an ideal gas that is trapped at every collision, and then either leaves or takes this step, on 15 sites a nm².", "collisions_per_site_and_s_at_10_Pa": [8400.0, 7600.0, 7000.0], "log10_chance_per_collision": {"rev-vdW-DF2": [0.0, 0.0, 0.0], "r²SCAN+rVV10": [0.0, 0.0, 0.0], "optB88-vdW": [0.0, 0.0, -0.2], "RPBE": [-9.2, -8.6, -8.2], "range": [9.2, 8.6, 8.2], "range_without_RPBE": [0.0, 0.0, 0.2]}}}, "in_rev-vdW-DF2": {"apart": {"Si3H8*": "Si to 1 Si and 1 Ti (×2); H to 1 Ti; H to 1 Si and 1 Ti", "H*": "H to 1 Si", "SiH3SiHSiH3*": "Si to 1 Ti; H to 1 Ti (×2); Si to 1 Si and 1 Ti"}, "along_the_path": {"before": {"eV_against_the_top_on_the_structures_mesh": -0.01, "parting_Si5–H6_Å": 1.74, "bonded": "Si to 1 Si and 1 Ti (×2); H to 1 Ti; H to 1 Si and 1 Ti"}, "top": {"eV_against_the_top_on_the_structures_mesh": 0.0, "parting_Si5–H6_Å": 1.89, "bonded": "Si to 1 Si and 1 Ti; H to 1 Ti; Si to 2 Si and 1 Ti; H to 1 Si and 1 Ti"}, "after": {"eV_against_the_top_on_the_structures_mesh": -0.58, "parting_Si5–H6_Å": 4.35, "bonded": "Si to 1 Si and 1 Ti; H to 1 Ti; Si to 2 Si and 1 Ti; H to 1 Si and 1 Ti"}}, "at_the_top": {"bonds_to_the_slab_Å": {"Si1–Si(s)": [2.36], "Si1–Ti(s)": [2.73], "H3–Ti(s)": [1.91], "Si5–Si(s)": [2.44, 2.78], "Si5–Ti(s)": [2.62], "H6–Si(s)": [1.69], "H6–Ti(s)": [1.9]}, "own_bonds_Å": {"Si1–H2": 1.49, "Si1–H3": 1.59, "Si1–H4": 1.49, "Si5–H6": 1.89, "Si5–H7": 1.52, "Si5–Si8": 2.38, "Si8–H9": 1.5, "Si8–H10": 1.5, "Si8–H11": 1.49}, "bader_charge_e": -0.69, "bader_charges_e": {"Si1": 1.73, "Si5": 0.58, "Si8": 1.99}, "work_function_eV": {"clean": 4.95, "with_it": 4.6}, "d_band_centre_of_the_bonded_atoms_when_clean_eV": 1.01, "largest_move_of_a_slab_atom_Å": 0.18, "wavenumbers_cm-1": "34i 82 100 102 154 166 204 242 289 319 398 421 437 468 501 542 617 705 710 822 854 894 911 944 1174 1222 1570 1989 2118 2140 2145 2160 2164", "structure_Å": "Si1 0.00 0.00 1.46; H2 -1.06 0.68 2.26; H3 0.90 1.19 0.92; H4 0.96 -0.74 2.34; Si5 -0.86 -2.81 1.33; H6 -0.40 -4.45 0.53; H7 0.29 -3.18 2.24; Si8 -2.55 -2.28 2.91; H9 -1.82 -1.69 4.08; H10 -3.25 -3.52 3.37; H11 -3.55 -1.29 2.39; Ti(s) 0.84 0.92 -0.97; Si(s) -0.95 -1.08 -0.40; Ti(s) -0.73 -3.63 -1.16; Si(s) -3.15 -3.70 0.02; Si(s) -0.53 -6.07 0.04"}}, "notes": ["Past the top further bonds part, to give SiH3SiH* + SiH3* + H*, so the path doesn't end at the equation's products, and any backward rate follows only from detailed balance.", "In RPBE the reactant lies above the free molecule at this structure, so that method's rates here mean little."], "run_times": ["a search for a fragment's poses with the learned potential PET-MAD (101 atoms): 1,217 s on 16 vCPUs (Intel Xeon).", "a search for a step's saddles with the learned potential PET-MAD (101 atoms): 1,930 s on 16 vCPUs (Intel Xeon).", "rev-vdW-DF2 search for a saddle and its ends in our DFT code, with the learned potential PET-MAD choosing the steps, 2 runs (101 atoms): 945 to 1,481 s each on 16 vCPUs (Intel Xeon).", "rev-vdW-DF2 relaxation of a slab in our DFT code (90 atoms): 52 s on 16 vCPUs (Intel Xeon).", "rev-vdW-DF2 single point on a slab in our DFT code, with a search for lower electronic states, 3 runs (90 to 101 atoms): 22 to 429 s each on 16 vCPUs (AMD EPYC, Intel Xeon).", "r²SCAN+rVV10 single point on a slab in our DFT code, with a search for lower electronic states, 2 runs (90 to 101 atoms): 124 to 263 s each on 16 vCPUs (AMD EPYC, Intel Xeon).", "optB88-vdW single point on a slab in our DFT code, with a search for lower electronic states, 2 runs (90 to 101 atoms): 68 to 275 s each on 16 vCPUs (Intel Xeon).", "RPBE single point on a slab in our DFT code, with a search for lower electronic states, 2 runs (90 to 101 atoms): 38 to 93 s each on 16 vCPUs (AMD EPYC).", "searches for saddles and their ends with a learned potential, and not DFT (101 atoms): 24 s on one shared H100.", "rev-vdW-DF2 force constants of an adsorbate by finite differences in our DFT code, 2 runs (101 atoms): 592 to 1,083 s each on 16 vCPUs (Intel Xeon)."]}